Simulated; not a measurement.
{"material": "amorphous Zn₆₄In₂₂Zr₁₄ oxide", "family": "amorphous oxide semiconductors", "design": {"base": "Zn", "second": "Zr", "second_percent": 14, "third": "In", "third_percent": 22, "fourth": null, "fourth_percent": 0}, "nominal_atomic_percent": {"In": 9.78, "O": 55.56, "Zn": 28.44, "Zr": 6.22}, "method": "One cell of this glass, which learned potentials quenched from the melt and DFT then relaxed. One cell's values scatter about the glass's. Springs kept the hot anions from pairing. So fast a quench leaves more disorder than a real glass has, and the composition may really crystallise or unmix. VASP then calculated the cells in r²SCAN+rVV10 at one k-point, without spin. A learned potential proposes how the ions follow a strain or a field, and directions in which it slides are pinned. That can leave one cell's modulus a fifth too high. The moduli are Voigt's averages, an upper bound. Neighbours are counted within 1.32 times the cation's usual distance to its three nearest anions, and their means are over the cations. The mean bond length averages each kind of bond's median. The formation energy is from the elements' crystals and molecules, with no correction. The electrons' responses are plain r²SCAN's. The spectrum is of independent electrons on a finer mesh, with the empty bands raised by HSE06's shift. Tauc's line is fitted where α is 30,000 to 200,000 per cm, and no gap is given where it ends well below the cells' lowest transitions. The index is at 633 nm, from ε∞ in a finite field, with that spectrum's dispersion.", "check_against_measurements": {"summary": "Against measurements on dense films and bulk glasses of oxides and oxynitrides, this method's mean error, and its root-mean-square error in a change, were: density 1% low and 5% (45 cases); Young's modulus 18% low and 21% (29 cases); index 1% high and 3% (34 cases); dielectric constant κ 3% low and 37% (76 cases); Tauc gap 13% low and 23% (31 cases, and 1 with no value). Over amorphous materials of all sorts, they were 1% high and 2% for 50 bond lengths, and 1% high and 13% for 53 coordination numbers. No formation energy or thermal conductivity was compared.", "properties": {"density": {"bar": "met", "least_change_taken_as_resolved": "12%"}, "Young's modulus": {"bar": "missed, with an error in a change of 21% (23% among films), against a bar of 11% and 64% for predicting no change", "least_change_taken_as_resolved": "26%"}, "refractive index": {"bar": "missed, with an error in a change of 4.1% among films, against a bar of 3.5% and 19% for predicting no change", "least_change_taken_as_resolved": "7%"}, "dielectric constant κ": {"bar": "missed, with an error in a change of 37% (45% among films), against a bar of 15% and 90% for predicting no change", "least_change_taken_as_resolved": "57%"}, "mean bond length": {"bar": "missed, with an error in a change of 2.7% among films, against a bar of 2% and 22% for predicting no change", "least_change_taken_as_resolved": "4%"}, "mean coordination number": {"bar": "missed, with an error in a change of 13% (15% among films), against a bar of 10% and 69% for predicting no change", "least_change_taken_as_resolved": "17%"}}}, "atoms_in_the_cell": {"In": 10, "O": 56, "Zn": 29, "Zr": 6}, "density_g_per_cm3": 5.81, "youngs_modulus_gpa": 96.203, "mean_coordination": 4.8, "mean_bond_length_angstrom": 2.053, "formation_energy_ev_per_atom": -1.942, "bulk_modulus_gpa": 98.739, "shear_modulus_gpa": 35.961, "failures": [], "structure_from_the_learned_potential": {"cubic_cell_side_angstrom": 10.903, "positions_angstrom": {"In": [[0.022, 9.866, 10.509], [0.983, 7.208, 5.378], [0.234, 1.183, 7.655], [2.804, 1.907, 2.321], [7.522, 10.249, 0.296], [7.265, 3.59, 10.846], [0.557, 6.835, 9.221], [9.383, 9.181, 7.528], [3.817, 9.906, 1.75], [7.329, 0.312, 7.94]], "O": [[6.7, 3.549, 2.012], [3.081, 3.918, 2.148], [7.573, 8.212, 0.423], [10.332, 5.085, 9.634], [4.613, 9.023, 3.497], [0.936, 2.074, 1.294], [10.594, 2.317, 9.436], [5.953, 10.693, 9.525], [4.71, 2.18, 3.25], [8.713, 7.105, 8.319], [0.854, 6.077, 7.256], [2.435, 0.088, 3.25], [5.587, 7.23, 9.223], [8.835, 10.443, 9.32], [5.97, 10.538, 1.764], [3.86, 5.509, 4.265], [9.656, 2.579, 3.904], [10.133, 10.722, 3.695], [8.037, 2.819, 8.998], [1.303, 10.747, 6.493], [9.258, 0.379, 6.742], [2.478, 6.944, 2.367], [4.442, 8.398, 0.387], [4.017, 3.058, 6.059], [7.647, 8.606, 4.137], [6.506, 1.836, 6.851], [9.305, 3.207, 0.939], [0.299, 8.811, 8.549], [0.685, 5.261, 4.475], [4.626, 5.325, 0.554], [7.46, 5.62, 10.732], [0.336, 5.27, 1.586], [5.903, 6.351, 2.48], [10.499, 7.753, 0.036], [2.613, 8.397, 5.259], [9.946, 7.917, 5.927], [6.527, 5.088, 7.141], [10.893, 7.844, 3.381], [1.346, 0.188, 9.319], [3.611, 5.086, 7.834], [6.057, 4.034, 4.649], [7.165, 1.481, 0.38], [7.019, 0.852, 4.18], [7.185, 9.158, 7.279], [3.629, 8.818, 8.021], [2.062, 3.511, 9.871], [1.532, 9.461, 1.145], [5.238, 7.157, 6.209], [9.598, 0.097, 0.852], [0.689, 3.042, 6.857], [9.263, 4.391, 6.468], [3.603, 0.916, 0.56], [5.349, 3.145, 9.734], [8.51, 5.418, 3.738], [4.437, 10.833, 5.702], [2.443, 6.498, 9.891]], "Zn": [[0.794, 7.581, 1.572], [2.547, 10.501, 5.107], [6.426, 1.508, 2.323], [9.755, 6.172, 6.923], [4.801, 9.197, 9.51], [8.534, 3.707, 2.72], [3.622, 6.918, 8.408], [0.751, 10.058, 2.792], [8.853, 6.889, 10.378], [6.389, 3.341, 8.073], [3.215, 6.795, 0.654], [1.925, 5.145, 2.987], [7.33, 6.923, 3.535], [1.974, 9.733, 7.963], [9.1, 1.494, 10.342], [10.196, 1.387, 2.269], [5.256, 1.34, 10.498], [1.847, 4.25, 7.748], [8.889, 0.919, 4.84], [3.73, 7.421, 3.826], [10.238, 5.958, 3.153], [2.044, 1.592, 10.38], [6.349, 9.871, 3.605], [9.632, 3.712, 8.308], [4.451, 8.932, 6.111], [3.808, 4.332, 9.968], [9.482, 8.942, 4.214], [10.719, 3.644, 5.236], [7.716, 4.457, 5.423]], "Zr": [[5.248, 1.695, 5.251], [6.036, 6.898, 0.489], [6.718, 7.193, 7.632], [4.677, 4.942, 6.032], [0.233, 3.829, 0.171], [4.987, 4.444, 2.736]]}}, "structure_relaxed_by_dft": {"cubic_cell_side_angstrom": 10.865, "positions_angstrom": {"In": [[0.026, 9.825, 10.45], [0.98, 7.186, 5.355], [0.244, 1.177, 7.616], [2.769, 1.897, 2.304], [7.518, 10.203, 0.313], [7.25, 3.554, 10.816], [0.555, 6.799, 9.168], [9.365, 9.153, 7.489], [3.778, 9.868, 1.745], [7.335, 0.362, 7.932]], "O": [[6.662, 3.549, 2.012], [3.035, 3.91, 2.107], [7.58, 8.168, 0.443], [10.26, 5.078, 9.62], [4.578, 9.03, 3.516], [0.919, 2.074, 1.272], [10.58, 2.319, 9.396], [5.977, 10.658, 9.501], [4.664, 2.18, 3.224], [8.693, 7.07, 8.272], [0.855, 6.025, 7.216], [2.395, 0.082, 3.218], [5.574, 7.21, 9.189], [8.861, 10.395, 9.301], [5.933, 10.483, 1.748], [3.806, 5.478, 4.251], [9.622, 2.582, 3.889], [10.105, 10.707, 3.706], [8.003, 2.732, 8.966], [1.238, 10.669, 6.435], [9.224, 0.405, 6.73], [2.473, 6.943, 2.371], [4.429, 8.366, 0.385], [3.961, 3.064, 6.033], [7.604, 8.598, 4.172], [6.485, 1.856, 6.81], [9.281, 3.209, 0.936], [0.316, 8.761, 8.491], [0.654, 5.254, 4.46], [4.618, 5.308, 0.568], [7.416, 5.579, 10.694], [0.318, 5.298, 1.579], [5.848, 6.356, 2.501], [10.463, 7.727, 0.014], [2.613, 8.355, 5.253], [9.906, 7.875, 5.896], [6.523, 5.074, 7.117], [10.86, 7.852, 3.356], [1.35, 0.175, 9.254], [3.637, 5.067, 7.823], [6.019, 4.015, 4.632], [7.166, 1.462, 0.412], [6.982, 0.87, 4.168], [7.171, 9.16, 7.261], [3.644, 8.793, 7.984], [2.051, 3.508, 9.827], [1.543, 9.425, 1.103], [5.264, 7.138, 6.136], [9.587, 0.07, 0.883], [0.765, 2.988, 6.784], [9.246, 4.323, 6.464], [3.58, 0.908, 0.553], [5.337, 3.13, 9.719], [8.458, 5.405, 3.755], [4.384, 10.82, 5.705], [2.434, 6.458, 9.852]], "Zn": [[0.789, 7.54, 1.539], [2.51, 10.448, 5.068], [6.397, 1.496, 2.321], [9.712, 6.122, 6.87], [4.798, 9.183, 9.478], [8.484, 3.702, 2.723], [3.621, 6.905, 8.382], [0.722, 9.983, 2.761], [8.845, 6.803, 10.339], [6.361, 3.345, 8.054], [3.191, 6.77, 0.656], [1.915, 5.141, 2.998], [7.247, 6.903, 3.611], [1.979, 9.678, 7.893], [9.117, 1.474, 10.334], [10.16, 1.389, 2.277], [5.24, 1.321, 10.48], [1.871, 4.21, 7.711], [8.847, 0.933, 4.84], [3.75, 7.392, 3.814], [10.167, 5.968, 3.148], [2.039, 1.581, 10.311], [6.319, 9.862, 3.609], [9.576, 3.696, 8.309], [4.458, 8.913, 6.057], [3.803, 4.333, 9.927], [9.438, 8.935, 4.201], [10.708, 3.616, 5.22], [7.689, 4.395, 5.425]], "Zr": [[5.204, 1.706, 5.233], [6.022, 6.891, 0.507], [6.711, 7.192, 7.596], [4.668, 4.935, 6.006], [0.255, 3.834, 0.186], [4.94, 4.439, 2.699]]}}, "run_times": ["melt and quench on the learned potential PET-MAD-S 1.6, 6 runs (99 to 104 atoms): 2,158 to 5,871 s each on 16 vCPUs (AMD EPYC, Intel Xeon).", "r²SCAN+rVV10 relaxation in VASP, 6 runs (99 to 104 atoms): 682 to 3,662 s each on 16 vCPUs (AMD EPYC, Intel Xeon).", "r²SCAN response to a field in VASP, 4 runs (99 to 104 atoms): 2,111 to 3,143 s each on 16 vCPUs (AMD EPYC, Intel Xeon).", "r²SCAN+rVV10 force constants in VASP, 4 runs (99 to 104 atoms): 1,491 to 5,190 s each on 16 vCPUs (AMD EPYC, Intel Xeon).", "r²SCAN+rVV10 elastic constants in VASP, 6 runs (99 to 104 atoms): 2,130 to 9,014 s each on 16 vCPUs (AMD EPYC, Intel Xeon).", "HSE06 levels in VASP, 4 runs (99 to 104 atoms): 278 to 411 s each on 16 vCPUs (AMD EPYC, Intel Xeon).", "r²SCAN optical spectrum in VASP, 4 runs (99 to 104 atoms): 1,208 to 1,526 s each on 16 vCPUs (AMD EPYC, Intel Xeon)."]}